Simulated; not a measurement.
{"formula": "La3IrPd", "space_group": "P-1", "property": "plasma frequency and Fermi velocity", "method": {"name": "r²SCAN", "program": "The DFT code and BoltzTraP2 26.3.1", "known_error": "In our tests on 28 metals, its plasma frequencies missed the measured ones by 13% in the median and were mostly too high, most of all in the magnets Fe and FeSn, at 1.7 and 2.6 times the measured."}, "notes": ["BoltzTraP2 interpolated the bands from 2993 irreducible k-points. The sums over the Fermi surface are at 300 K, without spin–orbit coupling. The plasma frequency is Drude's, unscreened. All electrons are taken to have one mean free path λ, which isn't calculated. Correlations that make electrons heavier are left out."], "values": {"plasma_frequency_eV": 2.31, "rms_fermi_velocity_1e5_m_per_s": 2.56, "resistivity_times_mean_free_path_1e-16_ohm_m2": 25.6, "lowest_plasma_frequency_eV": 2.03, "highest_plasma_frequency_eV": 2.57, "resistivity_times_mean_free_path_along_best_axis_1e-16_ohm_m2": 20.8, "resistivity_times_mean_free_path_along_worst_axis_1e-16_ohm_m2": 32.1}, "structure": {"cell": {"a": 6.149, "b": 6.884, "c": 7.835, "alpha": 78.08, "beta": 88.57, "gamma": 65.04}, "sites": [["La", "2i", 0.0803, 0.1626, 0.1434], ["La", "2i", 0.2643, 0.17, 0.6547], ["La", "2i", 0.4438, 0.5025, 0.2334], ["Ir", "2i", 0.4027, 0.8499, 0.9579], ["Pd", "2i", 0.2238, 0.8254, 0.4733]], "relaxed_in": "r²SCAN", "starting_structure": "a calculated one from the Alexandria database"}, "ground_state": {"method": "r²SCAN", "program": "dft", "energy_above_hull_meV_per_atom": 56, "magnetic_order": "none"}, "notes_on_the_results": {"notes": ["The plasma frequency is 2.57 eV at 15° from the normal to the bc plane, 2.30 at 17° from b and 2.03 at 6° from c, with a root mean square of 2.31. On their own k-mesh, these sums have 0.91 states per eV and atom at the Fermi level.", "The resistivity times λ is 20.8 × 10⁻¹⁶ Ω m² at 11° from the normal to the bc plane, 26.4 at 15° from b and 32.1 at 6° from c, with a harmonic mean of 25.6."]}, "run_times": {"this_property": ["r²SCAN single point with band energies, 9 runs (10 atoms, 168 k-points): from 28 s (bands at 320 k-points) to 76 s (bands at 998 k-points) on 16 vCPUs (Intel Xeon), summing to 7.5 min.", "BoltzTraP2, band interpolation and Boltzmann transport, 4 runs (10 atoms, 6 bands): from 3 s (424 irreducible k-points) to 40 s (2,993 irreducible k-points) on 4 vCPUs (Intel Xeon), summing to 52 s.", "Together these used 2.0 vCPU-hours."]}}